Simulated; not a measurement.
{"step": "SiH4* → SiH3* + H*", "covered_by": "PF3*, 5 in the cell, or 3.7 a nm²", "face": "Mo₃Si(110)", "about": "Part of a network of reactions for the thermal atomic layer deposition of Mo3Si on itself. The slab was cut from the crystal at rev-vdW-DF2's lattice (a = 4.891 Å), and is 6.7 Å thick, with its lowest 44% of atoms held and Si outermost. In rev-vdW-DF2 it had the lowest surface energy of 15 endings of 5 low-index faces that aren't polar, each in its smallest cell, at chemical potentials midway between those of the film's equilibria with its two neighbouring solids. In rev-vdW-DF2's tests of this slab with Cl, CO and an adatom, a finer k-mesh than the energies' moved an energy of adsorption by up to 0.008 eV (0.5%), a wider cell (where the site was the same) by 0.005 eV (0.3%), and more held layers by 0.05 eV (3.1%), where the percentages are of those energies' mean size.", "method": "Plane-wave PAW DFT in our DFT code. rev-vdW-DF2 made the structures and vibrations, from starts that learned potentials proposed, and r²SCAN+rVV10, optB88-vdW and RPBE are single points on those structures. optB88-vdW is close kin to rev-vdW-DF2, so their agreement shows little. RPBE has no dispersion, so it binds large fragments too weakly, to the slab and to each other. A star marks what is adsorbed. Energies are electronic, with no zero-point energy unless they say so. PET-MAD ran with D3 dispersion. The slab is Mo48Si24, with its lowest 32 atoms held, in a cell of 1.35 nm² by 22.5 Å, with a dipole correction. Its k-mesh is 2×2 shifted for structures and 3×3 shifted for energies, which are extrapolated from a Gaussian smearing of 0.2 eV. Each energy had a search for lower electronic states. rev-vdW-DF2's also tested for a magnet, and the other methods have spin only where it found one. In a bond or a structure the slab's atoms are marked (s) and the layer's (l), and z is from the slab's highest atom under the layer alone. Atoms count as bonded within 1.22 times the sum of their covalent radii plus 0.1 Å, and hollows of different stacking aren't told apart. Wavenumbers are with the slab held still, so by the reduced mass the stretch of a bond to one of its atoms is too low, by up to about half where that atom is much the lighter. The layer is held still too, so the stretch of a heavy atom's bond to one of its light atoms can be several times too low. The layer's copies are spectators, and whatever the equation names is added to them. Every structure has that same count, which stay whole on the slab but are arranged anew, and its energy is taken against the layer alone, as its own search arranged it, which needn't be the lowest way. What is added can squeeze the spectators into the rest of a small cell, which can cost more than on a wide face at this coverage. Only a metal atom that is added, bare or in a complex, may bond to spectators, and not if one of its ligands is their like. Any other bond to one counts as another species, and so as another step. Whether such a layer would form, or last at a process's temperature, isn't tested here. Each reactant and product is at its lowest found, in a cell of its own with the whole layer. But SiH4* was sought by landing the free molecule, so a lower form may lie behind a barrier. A path may pass through such a form, and the values still count from the given one.", "the_layer_alone_in_rev-vdW-DF2": {"copies_by_their_bonds": {"P to 1 Mo": 5}}, "search": "The learned potential PET-MAD began 18 scans and 40 guesses with the bonds half made, tried tops in 64 further arrangements of the spectators, and refined the lowest. DFT tried 3 of its lowest paths, and a lower one may exist. Moves between sites, of the spectators too, are taken to be faster than the step.", "known_errors": ["Against 15 barriers of small molecules on Ru, Rh, Ir and NiAl, derived from measurements (three are those of functionals that match molecular beams, one of them RPBE), the mean absolute error was 0.41 eV (46% of the mean size) in rev-vdW-DF2, 0.50 (55%) in r²SCAN+rVV10, 0.35 (39%) in optB88-vdW and 0.16 (18%) in RPBE. On average rev-vdW-DF2 put the 7 from the gas 0.56 eV (77%) too low, the 5 splittings on the surface 0.29 eV (31%) too low and the 3 recombinations 0.28 eV (22%) too high. In rev-vdW-DF2, 29 differences between them of over 0.2 eV (0.87 on average) were 58% off, and 86% had the right sign. So rev-vdW-DF2 missed our pass mark (0.2 eV and 25%, with differences under 50% off and 85% right in sign). RPBE met it. Trends between faces are barely tested. No measured case had a halogen, a precursor or a large ligand, or was on Mo or a silicide.", "That check is of clean faces. Among spectators only two values were checked, water's binding among O on Ru and CO's barrier to burning among O on Rh (with 0.44 of a layer, against the measured 0.5), and the mean absolute error was 0.18 eV (20% of the mean size) in rev-vdW-DF2, 0.33 (37%) in r²SCAN+rVV10, 0.18 (21%) in optB88-vdW and 0.27 (30%) in RPBE. These are too few for a pass.", "A lower arrangement may exist. A fragment that is no step's reactant has seldom had such a start.", "Of 161 random states and tops on covered faces, a search twice as long from another seed found one lower by over 0.1 eV for 29 (18%), by 1.12 eV at most, and only a higher one for 25. It found one for 1 of the 2 that had none.", "In 14 random cases with no spin in the narrower cells, VASP's r²SCAN+rVV10 gave the saddles' heights over their two ends within 0.008 eV of this program's on average (1.0% of their mean size), and 0.04 eV at worst."], "outcome": "The top is a saddle that was converged on DFT's forces, with a negative curvature along its mode. DFT relaxations from its two sides gave the structures before and after it. Those could stop at 0.05 eV/Å, so either may be a shelf and no true minimum.", "top_above_the_reactants_eV": {"covered": {"rev-vdW-DF2": 0.2, "r²SCAN+rVV10": 0.23, "optB88-vdW": 0.21, "RPBE": 0.2, "range": "0.03 eV, 14% of their mean size (0.03 eV without RPBE)"}, "clean": {"rev-vdW-DF2": 0.2, "r²SCAN+rVV10": 0.23, "optB88-vdW": 0.21, "RPBE": 0.2}}, "top_above_the_free_molecule_eV": {"covered": {"rev-vdW-DF2": -0.82, "r²SCAN+rVV10": -0.94, "optB88-vdW": -0.7, "RPBE": 0.04, "range": "0.98 eV, 157% of their mean size (0.24 eV without RPBE)", "signs": "differ, but only by RPBE's"}, "clean": {"rev-vdW-DF2": -1.19, "r²SCAN+rVV10": -1.29, "optB88-vdW": -1.05, "RPBE": -0.63}}, "top_above_the_products_eV": {"covered": {"rev-vdW-DF2": 0.04, "r²SCAN+rVV10": 0.01, "optB88-vdW": 0.01, "RPBE": 0.06, "range": "0.05 eV, of values near zero (0.03 eV without RPBE)"}, "clean": {"rev-vdW-DF2": 0.07, "r²SCAN+rVV10": 0.17, "optB88-vdW": -0.04, "RPBE": -0.03}}, "reaction_energy_eV": {"covered": {"rev-vdW-DF2": 0.16, "r²SCAN+rVV10": 0.22, "optB88-vdW": 0.2, "RPBE": 0.14, "range": "0.08 eV, 44% of their mean size (0.06 eV without RPBE)", "signs": "agree"}, "clean": {"rev-vdW-DF2": 0.13, "r²SCAN+rVV10": 0.06, "optB88-vdW": 0.25, "RPBE": 0.23}}, "rise_of_the_top_from_the_clean_face_eV": {"rev-vdW-DF2": 0.38, "r²SCAN+rVV10": 0.35, "optB88-vdW": 0.34, "RPBE": 0.67, "range": "0.33 eV, 76% of their mean size (0.04 eV without RPBE)", "signs": "agree"}, "entrance": "PET-MAD pressed the molecule through the layer onto the slab and lifted it off in several ways, and DFT relaxed only the highest point of the lowest one or two, with the height of its centre held and springs that keep its bonds from stretching far, which can raise it. A point whose layer then moved by over 0.8 Å is passed over, so the easiest way in may be lower. It lay 4.6 Å from the slab, and at -0.12 eV against the free molecule in rev-vdW-DF2. So no clear barrier over the gas was seen, but the potential may hide one further in.", "rates": {"about": "By transition-state theory, at kT/h over the highest in free energy of the top and the two sides, with no tunnelling, diffusion or count of equivalent paths. Where two fragments meet, a constant is per site, and is to be multiplied by both coverages. The adsorbate's atoms vibrate harmonically on a rigid slab, with imaginary modes and those under 50 cm⁻¹ raised to that, which understates the entropy of what is loosely bound. They leave out the layer's own vibrations and the entropy of its arrangements.", "°C": [200, 300, 400], "forward": {"rev-vdW-DF2_zero_point_change_to_the_top_eV": -0.08, "rev-vdW-DF2_prefactor_over_the_top_at_300_°C_per_s": "1.2e+13", "log10_rate_constant_per_s": {"rev-vdW-DF2": [11.6, 12.0, 12.2], "r²SCAN+rVV10": [11.3, 11.7, 12.0], "optB88-vdW": [11.6, 11.9, 12.2], "RPBE": [11.7, 12.0, 12.2], "range": [0.4, 0.3, 0.2], "range_without_RPBE": [0.3, 0.3, 0.2]}}, "backward": {"rev-vdW-DF2_zero_point_change_to_the_top_eV": 0.0, "rev-vdW-DF2_prefactor_over_the_top_at_300_°C_per_s": "3.5e+12", "log10_rate_constant_per_s": {"rev-vdW-DF2": [12.1, 12.2, 12.2], "r²SCAN+rVV10": [12.4, 12.4, 12.4], "optB88-vdW": [12.4, 12.4, 12.5], "RPBE": [11.9, 12.0, 12.1], "range": [0.5, 0.4, 0.4], "range_without_RPBE": [0.3, 0.2, 0.3]}}, "from_the_gas": {"about": "Of an ideal gas that is trapped at every collision, and then either leaves or takes this step, on 15 sites a nm². It assumes a free way to where the path begins, which may be a ready hole in the layer, so the real chance may be orders of magnitude lower.", "collisions_per_site_and_s_at_10_Pa": [14000.0, 13000.0, 12000.0], "log10_chance_per_collision_if_the_way_in_is_free": {"rev-vdW-DF2": [0.0, 0.0, 0.0], "r²SCAN+rVV10": [0.0, 0.0, 0.0], "optB88-vdW": [0.0, 0.0, 0.0], "RPBE": [-3.8, -3.6, -3.5], "range": [3.8, 3.6, 3.5], "range_without_RPBE": [0.0, 0.0, 0.0]}}}, "in_rev-vdW-DF2": {"apart": {"SiH4*": "Si to 2 Mo and 2 Si; H to 1 Mo (×2)", "H*": "H to 1 Mo", "SiH3*": "Si to 3 Mo and 1 Si; H to 1 Mo"}, "along_the_path": {"before": {"eV_against_the_top_on_the_structures_mesh": -0.2, "parting_Si1–H4_Å": 1.71, "bonded": "Si to 2 Mo and 2 Si; H to 1 Mo (×2)"}, "top": {"eV_against_the_top_on_the_structures_mesh": 0.0, "parting_Si1–H4_Å": 2.38, "bonded": "Si to 2 Mo and 2 Si; H to 1 Mo (×2)"}, "after": {"eV_against_the_top_on_the_structures_mesh": -0.01, "parting_Si1–H4_Å": 2.63, "bonded": "Si to 2 Mo and 2 Si; H to 1 Mo; H to 1 Mo and 1 Si"}}, "at_the_top": {"bonds_to_the_slab_Å": {"Si1–Mo(s)": [2.55, 2.74], "Si1–Si(s)": [2.75, 2.77], "H3–Mo(s)": [1.85], "H4–Mo(s)": [1.81]}, "own_bonds_Å": {"Si1–H2": 1.49, "Si1–H3": 1.67, "Si1–H5": 1.5}, "bader_charge_e": -0.41, "bader_charges_e": {"Si1": 1.69, "H2": -0.62, "H3": -0.55, "H4": -0.31, "H5": -0.62}, "work_function_eV": {"the_layer_alone": 5.36, "with_it": 5.25}, "wavenumbers_cm-1": "431i 146 209 292 470 543 554 681 741 954 1294 1455 1538 2107 2136", "to_the_nearest_spectators_Å": ["H5–F(l) 3.27", "Si1–F(l) 3.29", "Si1–F(l) 3.33"], "structure_Å": "Si1 0.00 0.00 1.72; H2 1.11 0.41 2.63; H3 -0.57 1.54 1.41; H4 0.94 -2.11 1.15; H5 -1.10 -0.39 2.66; Mo(s) 0.37 -1.36 -0.40; Mo(s) -0.45 1.62 -0.44; Si(s) -2.04 -0.57 -0.04; Si(s) 1.96 0.80 -0.06; F(l) -2.90 -3.12 2.53; F(l) 2.78 -1.22 2.98; F(l) -2.74 1.41 2.98"}}, "notes": ["Where a top lies below the reactants or the products, the barrier is only the rise to the higher of those."], "run_times": ["a search for a fragment's layers with the learned potential PET-MAD (120 atoms): 2,661 s on 16 vCPUs (AMD EPYC).", "anneals by molecular dynamics, and relaxations with a learned potential, and not DFT (92 atoms): 115 s on one shared H100.", "relaxations with a learned potential, and not DFT (92 atoms): 2 s on one shared H100.", "rev-vdW-DF2 relaxation of a slab in our DFT code, 5 runs (92 atoms): 112 to 324 s each on 16 vCPUs (AMD EPYC, Intel Xeon).", "rev-vdW-DF2 single point on a slab in our DFT code, with a search for lower electronic states, 3 runs (92 to 97 atoms): 21 to 436 s each on 16 vCPUs (AMD EPYC).", "a search for a fragment's poses with the learned potential PET-MAD (77 atoms): 244 s on 16 vCPUs (AMD EPYC).", "a search for a step's saddles with the learned potential PET-MAD, 2 runs (77 to 97 atoms): 805 to 1,375 s each on 16 vCPUs (AMD EPYC, Intel Xeon).", "a search for a fragment's poses among spectators with the learned potential PET-MAD (97 atoms): 1,210 s on 16 vCPUs (Intel Xeon).", "rev-vdW-DF2 search for a saddle and its ends in our DFT code, with the learned potential PET-MAD choosing the steps (97 atoms): 557 s on 16 vCPUs (AMD EPYC).", "r²SCAN+rVV10 single point on a slab in our DFT code, with a search for lower electronic states, 2 runs (92 to 97 atoms): 218 to 239 s each on 16 vCPUs (AMD EPYC, Intel Xeon).", "optB88-vdW single point on a slab in our DFT code, with a search for lower electronic states, 2 runs (92 to 97 atoms): 45 to 75 s each on 16 vCPUs (AMD EPYC).", "RPBE single point on a slab in our DFT code, with a search for lower electronic states, 2 runs (92 to 97 atoms): 72 to 77 s each on 16 vCPUs (AMD EPYC, Intel Xeon).", "rev-vdW-DF2 force constants of an adsorbate by finite differences in our DFT code (97 atoms): 404 s on 16 vCPUs (AMD EPYC)."]}